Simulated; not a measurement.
{"formula": "SnS", "space_group": "P2_12_12_1", "property": "electric field gradients and quadrupole couplings", "method": {"name": "r²SCAN+rVV10", "program": "dft", "known_error": "In our tests on 74 crystals, 83 quadrupole couplings of various elements lay typically 10% from the measured ones, and within 25% four times in five, though small ones can be far off."}, "notes": ["The gradients are for atoms at rest. Vzz is the tensor's principal value of largest size. A coupling is the size of eQVzz/h, for the isotope's tabulated quadrupole moment Q (Stone, IAEA, INDC(NDS)-0833, 2021). A site's number counts its element's sites in the structure's order.", "Spin–orbit coupling is left out, which can move the gradients at and beside Sn. In our tests it moved some heavy elements' by next to nothing, and Bi's in Bi₂Se₃ by over half.", "The remaining notes are on the crystal's structure and ground state.", "The gap in r²SCAN+rVV10 is typically 20 to 30% too narrow, by our tests."], "caution": "Some of these results are doubtful; see the notes after them.", "values": {"sites": {"Sn1": {"Vzz_1e21_V_per_m2": -14.6, "asymmetry": 0.34}, "Sn2": {"Vzz_1e21_V_per_m2": -15.1, "asymmetry": 0.2}, "S1": {"Vzz_1e21_V_per_m2": -6.37, "asymmetry": 0.17, "Vzz_axis": "at 71° to its shortest bond (to Sn)", "isotope": "33S", "quadrupole_coupling_size_MHz": 10.7, "highest_NQR_line_MHz": 5.37}, "S2": {"Vzz_1e21_V_per_m2": 4.39, "asymmetry": 0.95, "Vzz_axis": "at 34° to its shortest bond (to Sn)", "isotope": "33S", "quadrupole_coupling_size_MHz": 7.36, "highest_NQR_line_MHz": 4.2}}}, "structure": {"cell": {"a": 5.95, "b": 6.033, "c": 11.292}, "sites": [["Sn", "4a", 0.2139, 0.0031, 0.0282], ["Sn", "4a", 0.2376, 0.4336, 0.7246], ["S", "4a", 0.146, 0.405, 0.9539], ["S", "4a", 0.163, 0.1452, 0.2512]], "relaxed_in": "r²SCAN+rVV10", "starting_structure": "a calculated one from the Alexandria database"}, "ground_state": {"method": "r²SCAN+rVV10", "program": "dft", "energy_above_hull_meV_per_atom": 24, "magnetic_order": "none"}, "notes_on_the_results": {"notes": ["By Löwdin's projections, S1's p orbital along the axis of Vzz holds 1.67 electrons, and the two across it 1.48 each on average; S2's p orbital along the axis of Vzz holds 1.44 electrons, and the two across it 1.58 each on average. These counts move charge from anions to cations, so they compare only between sites with like neighbours, and to about 0.03 electron. In our tests an imbalance of under 0.2 electron followed the gradient poorly.", "Where the asymmetry is near 1, Vzz's sign and axis say little.", "The remaining notes are on the crystal's structure and ground state.", "The crystal lies 24 meV per atom above another structure of this formula, a measured one (COD 8104281) in space group Pnma."]}, "run_times": {"this_property": ["r²SCAN+rVV10 single point with electric field gradients (16 atoms, 100 k-points): 15 s on 16 vCPUs (AMD EPYC).", "r²SCAN+rVV10 single point (16 atoms, 100 k-points): 20 s on 16 vCPUs (AMD EPYC).", "Together these used 9.3 vCPU-minutes."]}}